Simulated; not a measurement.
{"fragment": "SiH3CH2CHCH2", "formula": "SiC3H8", "face": "CoSi₂(110)", "about": "Part of a network of reactions for the thermal atomic layer deposition of CoSi2 on itself. The slab was cut from the crystal at rev-vdW-DF2's lattice (a = 5.349 Å), and is 7.6 Å thick, with its lowest 60% of atoms held and Co and Si outermost. In rev-vdW-DF2 its surface energy is 16% above that of the lowest face that was tried, (111), at chemical potentials midway between those of the film's equilibria with its two neighbouring solids. In rev-vdW-DF2's tests of this slab with Cl, CO and an adatom, a finer k-mesh than the energies' moved an energy of adsorption by up to 0.03 eV (1.8%), a wider cell (where the site was the same) by 0.02 eV (1.3%), and more held layers by 0.03 eV (1.8%), where the percentages are of those energies' mean size.", "method": "Plane-wave PAW DFT. rev-vdW-DF2 made the structures and vibrations, from starts that learned potentials proposed, and r²SCAN+rVV10, optB88-vdW and RPBE are single points on those structures. optB88-vdW is close kin to rev-vdW-DF2, so their agreement shows little, and RPBE has no dispersion, so it binds large fragments too weakly. A star marks what is adsorbed. Each fragment is alone in its cell on a clean face, where a film that grows is crowded and rough. Energies are electronic, with no zero-point energy unless they say so. The slab is Co30Si60, with its lowest 54 atoms held, in a cell of 1.21 nm² by 27.5 Å, with a dipole correction. Its k-mesh is 2×2 shifted for structures and 3×3 shifted for energies, which are extrapolated from a Gaussian smearing of 0.2 eV. Each energy had a search for lower electronic states. rev-vdW-DF2's also tested for a magnet, and the other methods have spin only where it found one. Free molecules and solids were relaxed in rev-vdW-DF2 too, in cells and meshes of their own, and each method has one cutoff for them and the slab. Atoms count as bonded within 1.22 times the sum of their covalent radii plus 0.1 Å, and hollows of different stacking aren't told apart. Wavenumbers are with the slab held still, so by the reduced mass the stretch of a bond to one of its atoms is too low, by up to about half where that atom is much the lighter.", "search": "The learned potential PET-MAD relaxed 112 starts, which were made by bringing the free molecule down onto the face, so a form that lies behind a barrier isn't among them. It then tried 64 changes to the lowest. Another learned potential relaxed 144 more starts. DFT relaxed 5 of the proposed structures.", "known_errors": ["Against 9 binding energies of H, O and small molecules on Ru, Rh and Ir, derived from measurements, the mean absolute error was 0.33 eV (29% of the mean size) in rev-vdW-DF2, 0.49 (43%) in r²SCAN+rVV10, 0.33 (29%) in optB88-vdW and 0.29 (25%) in RPBE. In rev-vdW-DF2, all of them were too strong. RPBE's error is mostly that of NH₃ and two alkanes, which it binds too weakly or not at all. In rev-vdW-DF2, 7 differences between them of over 0.2 eV (0.61 on average) were 25% off, and 100% had the right sign. So rev-vdW-DF2 missed our pass mark (0.2 eV and 25%, with differences under 50% off and 85% right in sign). Trends between faces are barely tested. No measured case had a halogen, a precursor or a large ligand, or was on Mo or a compound.", "A random 75 early fragments were searched again, about three times as hard and from another seed. In rev-vdW-DF2 that found a state over 0.1 eV lower (3% of a mean formation energy) in 6 of them, by at most 0.8 eV. The larger ones among them had had about 50 to 65 starts on PET-MAD, where later ones have 112."], "first_starts_that_became_something_else_on_PET-MAD": {"SiH2CH2CHCH2* + H*": 51}, "adsorption_energy_eV": {"reaction": "SiH3CH2CHCH2(g) → SiH3CH2CHCH2*", "rev-vdW-DF2": -1.37, "r²SCAN+rVV10": -1.53, "optB88-vdW": -1.47, "RPBE": -0.53, "range": "1.00 eV, 82% of their mean size (0.16 eV without RPBE)", "signs": "agree"}, "formation_energy_eV": {"reaction": "3 CH4(g) + SiH4(g) → SiH3CH2CHCH2* + 4 H2(g)", "rev-vdW-DF2": 1.67, "r²SCAN+rVV10": 1.87, "optB88-vdW": 1.53, "RPBE": 2.84, "range": "1.31 eV, 66% of their mean size (0.34 eV without RPBE)", "signs": "agree"}, "desorption": {"about": "Whole, by detailed balance with an ideal gas, assuming that every collision sticks with no barrier, on 15 sites a nm². It may react sooner. The adsorbate's atoms vibrate harmonically on a rigid slab, with imaginary modes and those under 50 cm⁻¹ raised to that, which understates the entropy of what is loosely bound.", "°C": [200, 300, 400], "rev-vdW-DF2_zero_point_change_on_adsorbing_eV": 0.04, "free_energy_of_adsorption_at_10_Pa_eV": {"rev-vdW-DF2": [0.03, 0.31, 0.59], "r²SCAN+rVV10": [-0.14, 0.15, 0.43], "optB88-vdW": [-0.08, 0.21, 0.49]}, "log10_rate_constant_per_s": {"rev-vdW-DF2": [4.3, 6.7, 8.3], "r²SCAN+rVV10": [2.5, 5.2, 7.1], "optB88-vdW": [3.2, 5.8, 7.6], "range": [1.8, 1.5, 1.2]}, "unbound_at_this_structure_or_too_weakly_bound_for_a_rate_in": ["RPBE"]}, "in_rev-vdW-DF2": {"bonded": "C to 1 Si (×2)", "bonds_to_the_slab_Å": {"C1–Si(s)": [1.92], "C4–Si(s)": [1.94]}, "own_bonds_Å": {"C1–C4": 1.53, "C4–C6": 1.54, "C6–Si9": 1.89, "Si9–H10": 1.49, "Si9–H11": 1.5, "Si9–H12": 1.49}, "bader_charge_e": -1.16, "bader_charges_e": {"C1": -0.64, "C4": -0.57, "C6": -0.66, "Si9": 2.65}, "work_function_eV": {"clean": 5.09, "with_it": 4.93}, "largest_move_of_a_slab_atom_Å": 0.34, "wavenumbers_cm-1": "39 58 103 126 151 171 244 334 474 506 563 623 688 725 805 904 908 923 934 1000 1034 1064 1116 1177 1200 1270 1368 1386 2148 2160 2163 2868 2892 2901 2944 2956", "poses_and_their_eV_above_it_on_the_structures_mesh": [["C to 1 Si (×2)", 0.0], ["C to 1 Si (×2)", 0.13], ["C to 1 Co and 1 Si; C to 1 Co", 0.48], ["C to 1 Co (×2)", 0.51]], "structure_Å": "C1 0.00 0.00 1.75; H2 0.75 -0.31 2.49; H3 -0.25 1.06 1.95; C4 -1.27 -0.85 1.78; H5 -0.97 -1.91 1.90; C6 -2.26 -0.48 2.90; H7 -2.59 0.57 2.77; H8 -3.17 -1.10 2.83; Si9 -1.55 -0.68 4.64; H10 -2.63 -0.50 5.66; H11 -0.98 -2.06 4.77; H12 -0.47 0.31 4.91; Si(s) 0.80 -0.02 0.00; Si(s) -2.06 -0.82 0.01"}, "run_times": ["a search for a fragment's poses with the learned potential PET-MAD (102 atoms): 862 s on 16 vCPUs (Intel Xeon).", "relaxations with a learned potential, and not DFT (102 atoms): 35 s on one shared H100.", "rev-vdW-DF2 relaxation of a slab, 6 runs (90 to 102 atoms): 25 to 546 s each on 16 vCPUs (AMD EPYC, Intel Xeon).", "rev-vdW-DF2 single point on a slab, with a search for lower electronic states, 3 runs (90 to 102 atoms): 54 to 509 s each on 16 vCPUs (AMD EPYC, Intel Xeon).", "r²SCAN+rVV10 single point on a slab, with a search for lower electronic states, 2 runs (90 to 102 atoms): 262 to 544 s each on 16 vCPUs (Intel Xeon).", "optB88-vdW single point on a slab, with a search for lower electronic states, 2 runs (90 to 102 atoms): 73 to 86 s each on 16 vCPUs (AMD EPYC).", "RPBE single point on a slab, with a search for lower electronic states, 2 runs (90 to 102 atoms): 60 to 65 s each on 16 vCPUs (AMD EPYC).", "rev-vdW-DF2 force constants of an adsorbate by finite differences in the DFT code, 2 runs (102 atoms): 612 to 1,812 s each on 16 vCPUs (AMD EPYC, Intel Xeon)."]}